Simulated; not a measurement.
{"case": "B in place of Si at the interface of Pt₂Si(001) on Si(001)", "method": "The results below are calculated by density functional theory, and not measured. Each follows the name of its functional. The learned potential PET-MAD relaxed 222 starting structures. From its lowest and displacements of the best, r²SCAN in our DFT code (PAW, 500 eV, Gaussian smearing of 0.1 eV) relaxed 19 to 0.02 eV/Å on a shifted 3×3 k-mesh, and gave the listed sites' values on 6×6. The slab has a dipole correction. Its two ends are held, at the distance that PET-MAD's relaxation or else the clean cell gave, unless r²SCAN's stress across it was over 0.3 GPa and so reset that. HSE06, also in our DFT code, ran on the whole cell at r²SCAN's structures. Its value is its difference from r²SCAN on 4×4, added to r²SCAN's. Taking that on 3×3 instead moves the energies and shifts that are given by up to 0.03 eV. For 4 of HSE06's sites our DFT code warned that a state with a gap or unpaired electrons might lie lower, which wasn't pursued. Band edges are the bulk crystal's in the same functional, placed in the cell by the potential at its atoms. For the lower density, only each region's lowest site, and any undistorted rival of a distorted one, were relaxed again by r²SCAN in a wider cell, with spin where they had it and values on 3×3. The meshes leave a change of under about 0.03 eV between the densities unresolved. A site has spin only where a moment is given. Nothing has spin–orbit coupling.", "check_against_measurements": "This method failed its check against measurements: r²SCAN missed 14 segregation and partition energies at silicides and germanides by 0.46 eV (root mean square), against 0.28 eV for guessing zero, though nearly all of those rest on one study each and about half weren't at equilibrium. Its shifts at the lowest site missed 22 measured changes in the effective barrier, mostly at unknown densities of dopant, by 0.26 eV, against 0.29 eV for guessing no change, and had the right sign for only 11 of the 15 that were 0.1 eV or more. No measurement tested the segregation energy from the semiconductor's interior, which site is lowest, the barriers themselves, or any value in HSE06 or at the lower density.", "numerical_checks": "In 24 cases at contacts, r²SCAN single points in VASP came within 0.08 eV of our DFT code's for one segregation energy each and any shift, and a finer k-mesh moved those by up to 0.04 eV. A longer search found no lower site for that energy but for a form of Se in Si that only a dense sheet can take. A slab thinner by a fifth moved four dopants' energies at one contact by up to 0.07 eV from the semiconductor's interior and 0.13 eV from the metal's.", "limits": "This is one ordered interface at 0 K, with one dopant atom in each cell. It has no steps, dislocations, vacancies, clusters or second phases, which can dominate a real sample, and nothing tests whether so much of the dopant would dissolve.", "interface": "Calculated figures here are r²SCAN's, unless another method is named. Pt₂Si (ThH₂ type, space group I4/mmm, with a = 3.94 and c = 5.96 Å before straining) is laid with its (001) face on Si(001), and its [1 0 0] direction along the semiconductor's [1 1 0]. The semiconductor has r²SCAN's own lattice, and the contact is strained to fit it, by −2.4% both along that direction and across it. That leaves it under a mean compression of 6.2 GPa, which a relaxed film lacks. That stress raises a dopant's energy inside the contact by about 0.19 eV for each 5 Å³ that it adds, and does the opposite for one that shrinks the crystal. This orientation was picked because it fits a small cell, and needn't be the one in which a real film grows. The Si ends in a plane of 4 Si, with 2 bonds between those atoms. The next plane has 4 Si, and the one over it 8 Pt. The bonds from the semiconductor to the contact, up to 1.2 times the sum of the covalent radii, are 4 Si–Si of 2.35 Å. The slab has 30 Å of the semiconductor under 15 Å of the contact. The contact's far face is held on the strained crystal's sites, and is bare. Hydrogen closes every bond of the semiconductor's far face. The learned potential PET-MAD searched over where each crystal ends and how the two lie, with single atoms of Pt and Si added or removed, and r²SCAN relaxed 10 of its lowest structures. The lowest of those was taken. Short anneals with that potential then found no lower arrangement of the same atoms. The search may have missed a lower structure, and kept only abrupt ones, so any mixing or further reaction of the two crystals is left out. The structure wasn't compared with a measured one.", "definitions": "The segregation energy is that of the cell with B on the lowest site found at the interface, less that with it on the lowest found in one side's interior, both in place of Si. It is negative where the dopant prefers the interface, which reaches from about 4.1 Å under the boundary to 3.3 Å over it. The boundary is the height at which Si, below, meets Pt₂Si. The energies in sites count from that lowest site at the interface. Every cell is neutral and has one dopant, so in an interior too the dopants form a sheet. Its carriers can pass to the other side, 1 to 2 nm away, so that reference isn't a bulk crystal's at a set Fermi level. The shift is the doped cell's barrier for electrons less the clean cell's, from the electrostatic potential at the deep atoms of each side, so that it includes any band bending in the first 1 to 2 nm. The barrier for holes changes by as much the other way. A barrier lies between the Fermi level and a band edge of bulk Si, and is negative where the Fermi level is in that band. B was also tried in place of Pt or as an interstitial, with DFT only where the potential put that near the lowest. Sites that replace different atoms are compared at the chemical potentials that the crystals Si and Pt₂Si set.", "warnings": ["Some of these results are doubtful; see the notes after them."], "dopant_density_in_1e14_per_cm2": 1.69, "segregation_energy_eV": {"from the interior of Si": {"r2SCAN": -0.42, "HSE06": -0.57}, "from the interior of Pt₂Si": {"r2SCAN": -1.27, "HSE06": -1.28}}, "electron_barrier_shift_eV": {"r2SCAN": 0.59, "HSE06": 0.71}, "lowest_site_at_the_interface": {"relaxed_in": "r2SCAN", "place": "the first atomic layer of Si", "sort": "in place of Si", "height_over_the_boundary_A": -1.0, "neighbours": "4 Si at 2.03 to 2.16 Å", "replaces_atom": 82}, "partition_energy_eV": {"inside Pt₂Si less inside Si": {"r2SCAN": 0.85, "HSE06": 0.72}}, "barriers_eV": {"r2SCAN": {"clean": {"for electrons": 0.17, "for holes": 0.61}, "doped": {"for electrons": 0.76, "for holes": 0.02}}, "HSE06": {"clean": {"for electrons": 0.29, "for holes": 0.86}, "doped": {"for electrons": 1.0, "for holes": 0.15}}}, "at_a_lower_density_in_r2SCAN": {"dopant_density_in_1e14_per_cm2": 0.84, "segregation_energy_eV": {"from the interior of Si": -0.32, "from the interior of Pt₂Si": -1.34}, "electron_barrier_shift_eV": 0.32, "neighbours_at_the_interface": "4 Si at 2.06 to 2.17 Å"}, "sites": [{"relaxed_in": "r2SCAN", "place": "the interior of Si", "sort": "in place of Si", "height_over_the_boundary_A": -14.6, "neighbours": "4 Si at 2.09 Å", "replaces_atom": 54, "counts_as_the_interface": false, "energy_eV": {"r2SCAN": 0.42, "HSE06": 0.57}, "raises_the_upper_ends_levels_against_the_lowers_by_eV": {"r2SCAN": -0.64}}, {"relaxed_in": "r2SCAN", "place": "the seventh atomic layer of Si", "sort": "in place of Si", "height_over_the_boundary_A": -9.2, "neighbours": "4 Si at 2.08 to 2.09 Å", "replaces_atom": 58, "counts_as_the_interface": false, "energy_eV": {"r2SCAN": 0.3}, "raises_the_upper_ends_levels_against_the_lowers_by_eV": {"r2SCAN": -0.6}}, {"relaxed_in": "r2SCAN", "place": "the third atomic layer of Si", "sort": "in place of Si", "height_over_the_boundary_A": -3.8, "neighbours": "4 Si at 2.08 to 2.09 Å", "replaces_atom": 86, "counts_as_the_interface": true, "energy_eV": {"r2SCAN": 0.06, "HSE06": 0.11}, "electron_barrier_shift_eV": {"r2SCAN": 0.64, "HSE06": 0.88}}, {"relaxed_in": "r2SCAN", "place": "the third atomic layer of Si", "sort": "in place of Si", "height_over_the_boundary_A": -3.6, "neighbours": "4 Si at 2.12 Å", "replaces_atom": 80, "counts_as_the_interface": true, "energy_eV": {"r2SCAN": 0.34}, "electron_barrier_shift_eV": {"r2SCAN": 0.64}}, {"relaxed_in": "r2SCAN", "place": "the second atomic layer of Si", "sort": "in place of Si", "height_over_the_boundary_A": -2.4, "neighbours": "4 Si at 2.09 to 2.11 Å", "replaces_atom": 81, "counts_as_the_interface": true, "energy_eV": {"r2SCAN": 0.07}, "electron_barrier_shift_eV": {"r2SCAN": 0.64}}, {"relaxed_in": "r2SCAN", "place": "the first atomic layer of Si", "sort": "in place of Si", "height_over_the_boundary_A": -1.0, "neighbours": "4 Si at 2.03 to 2.16 Å", "replaces_atom": 82, "counts_as_the_interface": true, "energy_eV": {"r2SCAN": 0.0, "HSE06": 0.0}, "electron_barrier_shift_eV": {"r2SCAN": 0.59, "HSE06": 0.71}}, {"relaxed_in": "r2SCAN", "place": "the interior of Pt₂Si", "sort": "in place of Si", "height_over_the_boundary_A": 10.2, "neighbours": "8 Pt at 2.34 to 2.40 Å", "replaces_atom": 130, "counts_as_the_interface": false, "energy_eV": {"r2SCAN": 1.27, "HSE06": 1.28}}], "change_in_an_electrons_potential_energy": {"about": "In r²SCAN, with the dopant on that lowest site: the median over the other atoms in slices of 4 Å, against the deep atoms of Si.", "height_over_the_boundary_A": [-30, -25, -21, -18, -15, -11, -6, -3, 2, 6, 10, 14, 16], "eV": [0.0, 0.0, 0.0, 0.0, 0.0, 0.01, 0.02, 0.01, -0.45, -0.57, -0.6, -0.59, -0.59]}, "structures": {"about": "Cartesian positions in Å, both relaxed in r²SCAN. The doped one has the lowest site at the interface, and began from PET-MAD's relaxed structure. Atoms count from 1.", "cell": [[7.6993, 0.0, 0.0], [0.0, 7.6993, 0.0], [0.0, 0.0, 61.5656]], "boundary_z": 38.73, "held_atoms": [1, 2, 9, 10, 17, 18, 25, 26, 33, 34, 35, 36, 37, 38, 39, 40, 131, 132, 134, 141, 142, 144, 151, 152, 154, 161, 162, 164], "clean": ["Si 3.554 3.857 7.873", "Si 3.902 5.782 9.159", "Si 5.823 1.932 10.519", "Si 5.786 3.857 11.879", "Si 0.012 0.007 13.241", "Si 0.014 1.933 14.602", "Si 1.939 5.781 15.964", "Si 1.939 0.008 17.325", "Si 3.554 0.007 7.873", "Si 3.902 1.932 9.159", "Si 5.823 5.782 10.519", "Si 5.786 0.007 11.880", "Si 0.012 3.857 13.240", "Si 0.014 5.782 14.602", "Si 1.939 1.933 15.964", "Si 1.939 3.857 17.327", "Si 7.404 3.857 7.874", "Si 0.053 5.782 9.159", "Si 1.973 1.932 10.519", "Si 1.937 3.857 11.879", "Si 3.861 0.007 13.241", "Si 3.864 1.933 14.602", "Si 5.789 5.781 15.964", "Si 5.789 0.008 17.325", "Si 7.404 0.008 7.873", "Si 0.053 1.932 9.159", "Si 1.973 5.782 10.519", "Si 1.937 0.007 11.880", "Si 3.861 3.857 13.240", "Si 3.864 5.782 14.602", "Si 5.789 1.933 15.964", "Si 5.789 3.857 17.327", "H 2.081 3.857 7.671", "H 4.121 3.857 6.500", "H 2.081 0.006 7.672", "H 4.120 0.007 6.500", "H 0.270 3.857 6.500", "H 5.930 3.857 7.672", "H 5.931 0.008 7.671", "H 0.271 0.008 6.500", "Si 3.864 3.857 18.689", "Si 3.864 5.784 20.050", "Si 5.789 1.930 21.412", "Si 5.789 3.857 22.768", "Si 0.015 0.008 24.143", "Si 0.015 1.940 25.497", "Si 1.940 5.771 26.859", "Si 1.940 0.008 28.198", "Si 3.865 3.858 29.614", "Si 3.864 0.008 18.686", "Si 3.864 1.931 20.050", "Si 5.789 5.785 21.411", "Si 5.789 0.008 22.779", "Si 0.015 3.858 24.128", "Si 0.015 5.775 25.497", "Si 1.940 1.944 26.859", "Si 1.940 3.858 28.243", "Si 3.865 0.008 29.550", "Si 0.014 3.857 18.689", "Si 0.015 5.784 20.050", "Si 1.940 1.930 21.412", "Si 1.940 3.857 22.768", "Si 3.864 0.008 24.143", "Si 3.865 1.940 25.497", "Si 5.789 5.771 26.859", "Si 5.790 0.008 28.198", "Si 0.015 3.857 29.614", "Si 0.015 0.008 18.686", "Si 0.015 1.931 20.050", "Si 1.939 5.785 21.412", "Si 1.940 0.008 22.779", "Si 3.865 3.857 24.128", "Si 3.865 5.774 25.497", "Si 5.790 1.944 26.859", "Si 5.790 3.857 28.243", "Si 0.015 0.008 29.550", "Si 3.865 5.817 30.943", "Si 5.790 1.885 32.304", "Si 5.790 3.858 33.565", "Si 0.015 0.008 35.160", "Si 0.015 2.047 36.388", "Si 1.940 5.076 37.621", "Si 3.865 1.898 30.943", "Si 5.790 5.830 32.304", "Si 5.790 0.008 33.762", "Si 0.015 3.858 34.889", "Si 0.015 5.670 36.389", "Si 1.940 2.640 37.621", "Pt 3.865 1.942 41.278", "Pt 1.940 0.008 41.186", "Si 1.940 2.001 39.883", "Pt 1.940 3.857 44.383", "Pt 0.015 1.922 44.335", "Si 0.015 3.857 42.878", "Pt 3.865 5.774 41.278", "Pt 1.940 3.858 41.383", "Si 1.940 5.714 39.883", "Pt 1.940 0.008 44.294", "Pt 0.015 5.792 44.334", "Si 0.015 0.008 42.795", "Si 0.015 5.817 30.943", "Si 1.940 1.885 32.305", "Si 1.940 3.858 33.565", "Si 3.865 0.008 35.160", "Si 3.865 2.046 36.388", "Si 5.790 5.077 37.621", "Si 0.016 1.898 30.943", "Si 1.940 5.831 32.304", "Si 1.940 0.008 33.763", "Si 3.865 3.858 34.889", "Si 3.865 5.670 36.388", "Si 5.790 2.640 37.621", "Pt 0.015 1.942 41.278", "Pt 5.789 0.008 41.186", "Si 5.790 2.001 39.883", "Pt 5.790 3.857 44.382", "Pt 3.865 1.922 44.335", "Si 3.865 3.857 42.878", "Pt 0.015 5.774 41.278", "Pt 5.789 3.858 41.383", "Si 5.789 5.714 39.883", "Pt 5.790 0.008 44.294", "Pt 3.865 5.792 44.334", "Si 3.865 0.008 42.795", "Pt 3.865 5.785 47.395", "Pt 1.940 3.857 47.384", "Si 1.940 5.806 45.875", "Pt 1.940 0.007 50.466", "Pt 0.015 5.782 50.455", "Si 0.015 0.007 48.942", "Pt 0.015 1.932 53.533", "Pt 5.790 0.007 53.533", "Si 5.790 1.941 52.008", "Si 3.866 3.856 55.066", "Pt 3.865 1.929 47.395", "Pt 1.940 0.007 47.409", "Si 1.940 1.908 45.875", "Pt 1.940 3.857 50.441", "Pt 0.015 1.932 50.455", "Si 0.015 3.857 48.928", "Pt 0.015 5.781 53.533", "Pt 5.790 3.857 53.533", "Si 5.790 5.773 52.008", "Si 3.866 0.006 55.066", "Pt 0.015 5.785 47.395", "Pt 5.790 3.857 47.384", "Si 5.790 5.806 45.875", "Pt 5.790 0.007 50.466", "Pt 3.865 5.782 50.455", "Si 3.865 0.007 48.942", "Pt 3.865 1.932 53.533", "Pt 1.940 0.007 53.533", "Si 1.940 1.941 52.008", "Si 0.016 3.856 55.066", "Pt 0.015 1.929 47.395", "Pt 5.790 0.007 47.409", "Si 5.790 1.908 45.875", "Pt 5.790 3.857 50.441", "Pt 3.865 1.932 50.455", "Si 3.865 3.857 48.928", "Pt 3.865 5.781 53.533", "Pt 1.940 3.857 53.533", "Si 1.940 5.773 52.008", "Si 0.016 0.006 55.066"], "doped": ["Si 3.554 3.857 8.065", "Si 3.902 5.782 9.350", "Si 5.823 1.934 10.710", "Si 5.786 3.860 12.071", "Si 0.012 0.012 13.434", "Si 0.014 1.938 14.796", "Si 1.939 5.789 16.158", "Si 1.939 0.016 17.519", "Si 3.554 0.007 8.064", "Si 3.902 1.932 9.350", "Si 5.823 5.784 10.710", "Si 5.786 0.010 12.072", "Si 0.012 3.862 13.433", "Si 0.014 5.787 14.796", "Si 1.939 1.940 16.158", "Si 1.939 3.865 17.522", "Si 7.404 3.857 8.065", "Si 0.053 5.782 9.350", "Si 1.973 1.934 10.711", "Si 1.936 3.860 12.071", "Si 3.861 0.012 13.434", "Si 3.864 1.938 14.796", "Si 5.788 5.789 16.158", "Si 5.788 0.015 17.519", "Si 7.404 0.008 8.064", "Si 0.053 1.932 9.350", "Si 1.973 5.784 10.711", "Si 1.936 0.010 12.072", "Si 3.861 3.862 13.433", "Si 3.864 5.787 14.796", "Si 5.788 1.940 16.158", "Si 5.788 3.865 17.522", "H 2.081 3.857 7.862", "H 4.121 3.857 6.692", "H 2.081 0.006 7.863", "H 4.120 0.007 6.691", "H 0.270 3.857 6.691", "H 5.930 3.857 7.863", "H 5.931 0.008 7.862", "H 0.271 0.008 6.691", "Si 3.864 3.867 18.885", "Si 3.864 5.795 20.245", "Si 5.788 1.942 21.610", "Si 5.788 3.871 22.966", "Si 0.016 0.022 24.342", "Si 0.016 1.957 25.694", "Si 1.939 5.787 27.068", "Si 1.939 0.031 28.401", "Si 3.873 3.873 29.822", "Si 3.864 0.018 18.881", "Si 3.864 1.941 20.246", "Si 5.788 5.797 21.608", "Si 5.788 0.020 22.979", "Si 0.016 3.873 24.325", "Si 0.017 5.788 25.698", "Si 1.939 1.964 27.060", "Si 1.939 3.871 28.457", "Si 3.871 0.033 29.745", "Si 0.013 3.867 18.885", "Si 0.013 5.794 20.245", "Si 1.939 1.942 21.607", "Si 1.939 3.871 22.963", "Si 3.862 0.022 24.342", "Si 3.862 1.957 25.694", "Si 5.788 5.786 27.055", "Si 5.789 0.027 28.387", "Si 0.005 3.873 29.822", "Si 0.014 0.018 18.881", "Si 0.013 1.941 20.246", "Si 1.939 5.797 21.607", "Si 1.939 0.020 22.975", "Si 3.862 3.873 24.325", "Si 3.860 5.789 25.698", "Si 5.788 1.962 27.051", "Si 5.789 3.873 28.440", "Si 0.007 0.033 29.746", "Si 3.871 5.843 31.136", "Si 5.788 1.896 32.558", "Si 5.788 3.909 33.773", "Si 0.061 -0.019 35.399", "Si 0.062 2.083 36.532", "B 1.938 5.096 37.751", "Si 3.880 1.912 31.156", "Si 5.788 5.872 32.509", "Si 5.788 0.006 34.034", "Si 0.034 3.915 35.064", "Si 0.222 5.639 36.667", "Si 1.939 2.940 37.712", "Pt 3.856 1.927 41.291", "Pt 1.940 -0.025 41.084", "Si 1.939 2.026 39.866", "Pt 1.940 3.846 44.386", "Pt 0.017 1.907 44.331", "Si 0.020 3.849 42.875", "Pt 3.839 5.757 41.240", "Pt 1.940 3.862 41.382", "Si 1.938 5.631 39.713", "Pt 1.940 -0.005 44.282", "Pt 0.016 5.782 44.329", "Si 0.034 -0.017 42.766", "Si 0.007 5.844 31.136", "Si 1.939 1.895 32.487", "Si 1.939 3.877 33.723", "Si 3.817 -0.019 35.399", "Si 3.815 2.083 36.532", "Si 5.789 5.105 37.656", "Si -0.003 1.913 31.156", "Si 1.939 5.856 32.481", "Si 1.939 0.024 33.947", "Si 3.843 3.915 35.064", "Si 3.656 5.639 36.668", "Si 5.788 2.670 37.674", "Pt 0.023 1.927 41.291", "Pt 5.789 -0.010 41.196", "Si 5.789 1.998 39.904", "Pt 5.790 3.846 44.391", "Pt 3.864 1.907 44.331", "Si 3.860 3.850 42.875", "Pt 0.040 5.757 41.240", "Pt 5.789 3.847 41.412", "Si 5.789 5.690 39.895", "Pt 5.790 -0.005 44.278", "Pt 3.864 5.782 44.329", "Si 3.846 -0.017 42.766", "Pt 3.865 5.777 47.389", "Pt 1.940 3.849 47.382", "Si 1.940 5.798 45.871", "Pt 1.940 0.004 50.461", "Pt 0.015 5.777 50.451", "Si 0.015 0.001 48.934", "Pt 0.016 1.932 53.533", "Pt 5.790 0.007 53.533", "Si 5.790 1.937 52.005", "Si 3.866 3.856 55.066", "Pt 3.865 1.922 47.387", "Pt 1.940 0.000 47.404", "Si 1.940 1.897 45.869", "Pt 1.940 3.853 50.440", "Pt 0.016 1.928 50.449", "Si 0.015 3.850 48.921", "Pt 0.016 5.781 53.533", "Pt 5.790 3.857 53.533", "Si 5.790 5.774 52.005", "Si 3.866 0.006 55.066", "Pt 0.015 5.777 47.389", "Pt 5.790 3.849 47.380", "Si 5.790 5.800 45.868", "Pt 5.790 0.004 50.458", "Pt 3.865 5.777 50.451", "Si 3.866 0.001 48.934", "Pt 3.865 1.932 53.533", "Pt 1.940 0.007 53.533", "Si 1.940 1.937 52.006", "Si 0.016 3.856 55.066", "Pt 0.015 1.922 47.387", "Pt 5.790 -0.001 47.399", "Si 5.790 1.895 45.866", "Pt 5.790 3.853 50.438", "Pt 3.865 1.928 50.449", "Si 3.866 3.850 48.921", "Pt 3.865 5.781 53.533", "Pt 1.940 3.857 53.533", "Si 1.940 5.774 52.006", "Si 0.016 0.006 55.066"]}, "notes_on_the_results": {"warnings": ["In r²SCAN the Fermi level of the doped cell lies at or past a band edge of Si. Carriers then limit the shift, which depends on the method's gap and the slab's thickness.", "In r²SCAN the fit leaves Pt₂Si under a mean pressure of 6.2 GPa, which can move a misfitting dopant's energy there by tenths of an eV from a relaxed film's.", "In r²SCAN a site about halfway to the interior of Si differs from the like site there by −0.12 eV, so that reference depends on its depth or its neighbours."]}, "run_times": ["r²SCAN relaxation in our DFT code, 25 runs (164 to 328 atoms): 211 to 690 s each on 16 vCPUs (AMD EPYC).", "search of the dopant's sites with the learned potential PET-MAD (164 atoms): 756 s on 16 vCPUs (AMD EPYC).", "r²SCAN single point in our DFT code, 24 runs (2 to 164 atoms): 3 to 787 s each on 16 vCPUs (AMD EPYC, Intel Xeon).", "HSE06 single point in our DFT code, 5 runs (164 atoms): 456 to 649 s each on 60 vCPUs (Intel Xeon).", "HSE06 single point in our DFT code, 5 runs (164 atoms): 331 to 438 s each on 32 vCPUs (AMD EPYC).", "r²SCAN single point in our DFT code, 4 runs (328 atoms): 191 to 370 s each on 32 vCPUs (AMD EPYC).", "r²SCAN band edges of a bulk crystal in our DFT code, 2 runs (2 atoms): 5 s each on 16 vCPUs (AMD EPYC).", "HSE06 band edges of a bulk crystal in our DFT code (2 atoms): 7 s on 16 vCPUs (AMD EPYC)."]}